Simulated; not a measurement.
{"material": "amorphous Sb₁₈As₈Te₄₇Se₂₇", "family": "infrared chalcogenide glasses", "design": {"base": "Te", "second": "As", "second_percent": 8, "third": "Se", "third_percent": 27, "fourth": "Sb", "fourth_percent": 18}, "nominal_atomic_percent": {"As": 8.0, "Sb": 18.0, "Se": 27.0, "Te": 47.0}, "method": "One cell of this glass, which learned potentials quenched from the melt and DFT then relaxed. One cell's values scatter about the glass's. The melts were cooled under a load, which was chosen to bring six trial glasses near their measured densities. So fast a quench leaves more disorder than a real glass has, and the composition may really crystallise or unmix. The cells were relaxed in r²SCAN+rVV10 at one k-point, without spin, first by VASP and then more tightly by our DFT code, which moved this cell's atoms by up to 1.16 Å. The density, the neighbours, the spectrum and HSE06's levels are our DFT code's, of the cells as it left them. The moduli, the formation energy and any dielectric constant are VASP's, of the cells as VASP had left them. A cell counts as relaxed if no force is over 0.15 eV/Å. A learned potential proposes how the ions follow a strain or a field, and directions in which it slides are pinned. That can leave one cell's modulus a fifth too high. The moduli are Voigt's averages, an upper bound. Neighbours are counted within 0.4 Å of the sum of their covalent radii but not across four-membered rings, and their means are over the atoms. The mean bond length averages each kind of bond's median. The formation energy is from the elements' crystals and molecules, whose runs had their own cutoff and k-meshes, with no correction. The electrons' responses are plain r²SCAN's. The spectrum is our DFT code's, of independent electrons on a 2×2×2 mesh, with the empty bands raised by HSE06's shift. Tauc's line is fitted where α is 100,000 to 400,000 per cm. The index is at 1550 nm, from that spectrum alone. The index leaves out the defects' absorption, below the Tauc gap or under 0.25 eV in r²SCAN. From that cut up to the foot of the range of Tauc's fit, or to 0.2 eV above the cut if that is higher, ε₂ is capped by a curve of Tauc's form, (1 − cut/E)², which is scaled to meet the spectrum there, so that ε₂ falls to zero with no step. That shape is a choice. The cut, and the share of ε₂ that the cap keeps, are the whole glass's. A nearly gapless cell's index can be a fifth from the others'. In plain r²SCAN this cell's gap is 0.74 eV at Γ, but 0.60 eV on the spectrum's mesh, so a gap at Γ overstates its band gap.", "check_against_measurements": {"summary": "Against measurements on chalcogenide films and glasses, this method's mean error, and its root-mean-square error in a change, were: density 3% low and 4% (32 cases, and 1 with no value); Young's modulus 14% low and 20% (32 cases); index 7% high and 11% (18 cases); dielectric constant κ 4% high and 24% (8 cases, and 2 with no value); Tauc gap 22% low and 29% (27 cases). Over amorphous materials of all sorts, they were 1% high and 2% for 50 bond lengths, and 1% high and 13% for 53 coordination numbers. Between like materials the Tauc gap did no better than predicting no change. There were too few cases to judge dielectric constant κ. No formation energy or thermal conductivity was compared. The check didn't have the cap on the spectrum, or our DFT code's relaxation, spectra and levels, so the errors with those are untested.", "properties": {"density": {"bar": "met", "least_change_taken_as_resolved": "10%"}, "Young's modulus": {"bar": "missed, with an error in a change of 20%, against a bar of 13% and 44% for predicting no change", "least_change_taken_as_resolved": "22%"}, "refractive index": {"bar": "missed, with an error in a change of 11%, against a bar of 3.5% and 22% for predicting no change", "least_change_taken_as_resolved": "13%"}, "mean bond length": {"bar": "missed, with an error in a change of 2.7% among films, against a bar of 2% and 22% for predicting no change", "least_change_taken_as_resolved": "4%"}, "mean coordination number": {"bar": "missed, with an error in a change of 13% (15% among films), against a bar of 10% and 69% for predicting no change", "least_change_taken_as_resolved": "17%"}}, "failed": {"Tauc gap, between like materials": "an error in a change of 29%, against a bar of 9% and 24% for predicting no change"}}, "atoms_in_the_cell": {"As": 8, "Sb": 18, "Se": 27, "Te": 47}, "density_g_per_cm3": 5.351, "youngs_modulus_gpa": null, "mean_coordination": 2.44, "mean_bond_length_angstrom": 2.708, "formation_energy_ev_per_atom": -0.005, "refractive_index": 3.918, "tauc_gap_ev": 0.894, "bulk_modulus_gpa": null, "shear_modulus_gpa": null, "hse06_gap_between_levels_at_gamma_ev": 1.053, "failures": ["It gave no response to a field. The electrons didn't reach self-consistency."], "structure_from_the_learned_potential": {"cubic_cell_side_angstrom": 14.818, "positions_angstrom": {"As": [[11.46, 7.272, 2.422], [10.593, 0.398, 12.704], [10.796, 0.287, 6.438], [6.339, 11.607, 9.834], [7.751, 8.322, 8.099], [10.926, 3.872, 7.919], [5.752, 11.93, 1.347], [11.583, 11.144, 13.171]], "Sb": [[2.723, 2.865, 0.115], [9.116, 2.531, 10.591], [3.505, 2.673, 8.371], [3.457, 13.68, 13.804], [2.791, 10.064, 7.96], [13.941, 4.982, 1.384], [2.592, 7.211, 13.445], [5.724, 3.69, 12.807], [9.74, 14.106, 1.433], [3.211, 11.219, 4.187], [10.437, 6.875, 5.973], [14.7, 8.935, 2.986], [7.482, 13.929, 4.911], [6.456, 4.469, 9.06], [1.629, 5.787, 9.61], [14.318, 8.479, 7.599], [8.172, 9.501, 12.221], [11.717, 12.004, 4.16]], "Se": [[9.777, 13.189, 13.71], [6.103, 13.961, 9.429], [3.784, 1.943, 12.691], [8.87, 1.834, 13.35], [4.372, 5.388, 14.437], [1.248, 3.097, 9.565], [12.748, 13.85, 5.664], [8.974, 2.518, 7.779], [1.095, 8.788, 9.652], [3.112, 11.207, 0.01], [9.581, 0.588, 4.268], [7.125, 11.888, 12.087], [4.564, 13.141, 3.034], [7.866, 6.38, 6.699], [9.77, 9.974, 14.239], [8.622, 5.454, 10.11], [5.959, 13.859, 14.767], [14.161, 5.894, 8.239], [12.49, 9.304, 1.567], [12.112, 13.158, 1.841], [14.168, 11.167, 4.346], [9.545, 14.588, 10.452], [6.538, 2.162, 10.367], [4.765, 5.201, 10.928], [0.796, 5.838, 12.208], [10.556, 8.932, 7.455], [9.674, 8.13, 3.823]], "Te": [[6.145, 1.772, 5.873], [1.128, 3.719, 2.941], [3.596, 14.304, 10.067], [5.051, 7.745, 8.313], [0.13, 13.449, 13.338], [12.391, 2.534, 9.806], [14.645, 2.001, 6.503], [12.775, 8.553, 13.074], [10.801, 11.139, 10.645], [0.447, 9.71, 13.439], [2.032, 0.195, 1.03], [0.485, 13.897, 9.315], [12.06, 3.137, 5.684], [11.974, 2.627, 2.427], [8.168, 7.22, 0.801], [12.425, 5.469, 10.797], [9.769, 4.086, 1.583], [8.327, 11.908, 2.536], [0.727, 11.916, 7.254], [11.926, 14.539, 9.336], [11.863, 8.465, 10.383], [5.747, 7.615, 4.796], [7.556, 10.111, 6.092], [1.243, 11.477, 1.88], [5.087, 2.128, 1.553], [8.482, 6.067, 12.896], [3.792, 1.499, 4.424], [14.806, 1.29, 3.838], [6.352, 8.856, 14.349], [0.217, 11.606, 11.207], [0.588, 0.865, 11.762], [2.498, 0.538, 6.786], [1.682, 8.279, 5.759], [6.242, 4.67, 1.942], [1.449, 6.729, 1.222], [4.438, 5.126, 4.614], [11.091, 4.97, 13.207], [7.988, 3.238, 3.674], [4.837, 8.522, 10.97], [14.232, 3.468, 13.744], [5.247, 11.57, 6.481], [2.591, 4.8, 6.687], [4.38, 9.067, 2.802], [3.836, 11.247, 10.617], [12.999, 1.271, 0.222], [13.258, 6.694, 4.329], [9.116, 13.057, 7.04]]}}, "structure_relaxed_by_dft": {"cubic_cell_side_angstrom": 15.021, "positions_angstrom": {"As": [[11.234, 7.53, 2.517], [11.126, 0.039, 12.842], [10.94, 0.374, 6.401], [6.203, 11.726, 10.014], [7.889, 8.862, 8.324], [11.265, 4.008, 7.994], [5.6, 11.857, 1.544], [11.49, 11.068, 13.517]], "Sb": [[2.874, 3.325, 14.735], [9.657, 2.589, 10.988], [3.881, 3.111, 8.548], [3.445, 13.555, 14.118], [2.775, 9.996, 7.976], [14.008, 4.943, 1.455], [2.505, 7.354, 13.77], [6.105, 3.745, 12.917], [9.45, 14.071, 1.596], [3.051, 11.206, 4.276], [10.902, 7.824, 6.371], [14.588, 9.072, 3.039], [7.28, 14.244, 4.946], [6.972, 4.681, 9.207], [1.809, 6.005, 10.032], [14.418, 8.297, 7.611], [8.131, 9.473, 12.391], [11.588, 12.209, 4.347]], "Se": [[10.007, 13.148, 13.651], [5.758, 14.08, 9.619], [4.075, 2.122, 12.747], [9.31, 1.416, 13.463], [4.438, 5.501, 14.567], [1.788, 3.395, 10.037], [12.832, 14.207, 5.527], [9.241, 2.772, 8.097], [0.766, 9.173, 9.637], [2.785, 11.165, 0.142], [9.335, 0.427, 3.891], [6.923, 11.817, 12.297], [4.373, 13.159, 3.136], [8.425, 7.0, 6.912], [9.54, 10.025, 14.518], [8.996, 6.073, 10.142], [5.894, 13.716, 0.024], [14.691, 5.833, 8.454], [12.549, 9.148, 1.349], [11.825, 13.068, 1.877], [13.931, 11.116, 4.627], [10.011, 14.963, 10.429], [7.014, 2.399, 10.651], [5.273, 5.402, 11.106], [0.869, 5.815, 12.523], [10.744, 9.94, 7.722], [10.27, 9.026, 4.182]], "Te": [[6.48, 1.745, 6.109], [1.262, 4.031, 2.866], [3.383, 14.474, 10.56], [5.402, 7.812, 8.364], [14.905, 13.543, 13.517], [12.793, 2.788, 9.793], [0.009, 2.107, 6.599], [12.678, 8.28, 12.983], [10.746, 11.182, 11.019], [0.066, 9.606, 13.563], [2.275, 0.324, 0.987], [0.709, 13.964, 9.387], [12.063, 2.804, 5.807], [12.358, 2.414, 2.523], [8.0, 7.188, 0.935], [12.904, 5.344, 10.978], [10.318, 4.056, 1.477], [8.109, 11.806, 2.599], [1.725, 12.442, 7.021], [11.977, 14.7, 8.789], [11.929, 8.75, 10.305], [5.944, 7.812, 4.713], [7.513, 10.564, 6.21], [0.986, 11.55, 2.005], [4.531, 1.864, 1.513], [8.917, 6.051, 12.716], [4.032, 1.664, 4.8], [0.465, 1.563, 3.922], [6.264, 8.76, 14.512], [0.12, 11.527, 11.489], [0.511, 0.591, 11.798], [2.639, 0.941, 7.169], [1.511, 8.32, 5.707], [6.509, 4.914, 1.823], [1.266, 6.938, 1.243], [4.814, 5.278, 4.868], [11.473, 4.548, 13.242], [8.574, 4.433, 3.607], [4.824, 8.494, 11.02], [14.164, 3.081, 13.921], [4.964, 11.743, 6.647], [2.896, 5.169, 6.898], [4.316, 9.031, 2.839], [3.731, 11.104, 10.707], [13.116, 0.9, 0.272], [13.13, 6.366, 3.991], [8.785, 12.972, 7.034]]}}, "structure_as_vasp_had_left_it": {"cubic_cell_side_angstrom": 14.986, "positions_angstrom": {"As": [[11.401, 7.368, 2.449], [11.029, 0.165, 12.824], [10.87, 0.273, 6.373], [6.134, 11.697, 9.982], [7.653, 8.554, 8.453], [11.129, 3.941, 7.976], [5.877, 11.876, 1.468], [11.456, 11.271, 13.47]], "Sb": [[2.915, 3.437, 14.786], [9.478, 2.527, 10.861], [3.751, 2.966, 8.423], [3.804, 13.78, 14.083], [2.682, 10.217, 8.011], [13.94, 4.904, 1.439], [2.446, 7.459, 13.636], [6.054, 3.806, 12.843], [9.57, 14.154, 1.609], [3.218, 11.382, 4.224], [10.635, 7.395, 6.254], [14.675, 9.089, 3.014], [7.343, 14.008, 5.031], [6.899, 4.439, 9.092], [1.793, 6.001, 9.843], [14.378, 8.368, 7.605], [8.154, 9.607, 12.302], [11.764, 12.106, 4.165]], "Se": [[9.905, 13.258, 13.7], [5.688, 14.006, 9.467], [4.015, 2.188, 12.766], [9.208, 1.514, 13.465], [4.464, 5.605, 14.392], [1.657, 3.345, 9.887], [12.791, 14.05, 5.58], [9.159, 2.585, 7.986], [0.886, 9.026, 9.64], [3.138, 11.355, 0.048], [9.443, 0.416, 4.081], [6.858, 11.908, 12.268], [4.687, 13.206, 3.069], [8.115, 6.762, 6.938], [9.549, 10.111, 14.447], [9.049, 5.483, 10.168], [6.231, 13.86, 0.114], [14.568, 5.849, 8.363], [12.375, 9.441, 1.674], [11.992, 13.253, 1.823], [14.211, 11.324, 4.392], [9.984, 14.765, 10.458], [6.842, 2.223, 10.587], [5.221, 5.369, 10.936], [0.814, 5.959, 12.325], [10.656, 9.669, 7.397], [9.631, 8.05, 3.949]], "Te": [[6.339, 1.588, 6.093], [1.145, 3.871, 2.909], [3.325, 14.516, 10.504], [5.116, 7.866, 8.286], [0.023, 13.643, 13.525], [12.667, 2.769, 9.833], [14.905, 2.006, 6.639], [12.711, 8.452, 13.239], [10.762, 11.174, 10.93], [0.173, 9.744, 13.634], [2.495, 0.393, 1.054], [0.588, 14.018, 9.486], [12.078, 2.82, 5.808], [12.218, 2.408, 2.521], [8.221, 7.21, 0.713], [12.813, 5.435, 10.944], [10.059, 3.929, 1.559], [8.366, 11.814, 2.625], [0.852, 12.245, 7.272], [12.03, 14.821, 8.923], [11.924, 8.582, 10.591], [5.765, 7.766, 4.803], [7.927, 10.434, 6.48], [1.309, 11.657, 1.898], [4.702, 2.057, 1.553], [8.768, 6.115, 12.777], [3.914, 1.506, 4.722], [0.277, 1.433, 3.946], [6.32, 8.767, 14.438], [0.138, 11.679, 11.475], [0.774, 0.82, 11.991], [2.566, 0.713, 7.088], [1.523, 8.408, 5.722], [6.52, 4.98, 1.693], [1.231, 6.809, 1.138], [4.687, 5.216, 4.678], [11.318, 4.765, 13.269], [8.1, 3.604, 3.519], [4.71, 8.457, 11.033], [14.161, 3.322, 13.959], [5.332, 11.603, 6.51], [2.763, 4.984, 6.707], [4.269, 9.125, 2.863], [3.661, 11.124, 10.753], [13.161, 1.017, 0.255], [13.297, 6.721, 4.21], [9.039, 13.094, 7.162]]}}, "notes_on_the_results": {"why_null": "Values of youngs_modulus_gpa, bulk_modulus_gpa and shear_modulus_gpa that aren't known to be sound are left out."}, "run_times": ["melt and quench on a learned NEP in LAMMPS, and an anneal on PET-MAD-S 1.6, 6 runs (100 atoms): 611 to 790 s each on 4 vCPUs (AMD EPYC).", "r²SCAN+rVV10 relaxation in our DFT code, 6 runs (100 atoms): 140 to 1,055 s each on 8 vCPUs (AMD EPYC).", "r²SCAN optical spectrum and HSE06 levels in our DFT code, 6 runs (100 atoms): 135 to 612 s each on 16 vCPUs (AMD EPYC, Intel Xeon)."]}